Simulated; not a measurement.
{"series": "Guests put into the same voids of amorphous Zr₆₁Ni₃₉", "what_changes": "the guest", "about": "These values are gathered from the members' own records, and the series may have further members that aren't given here. A pair of members is compared in the methods that have both. The methods disagree on it if two put it in opposite orders, each by more than any stated margin, and it's otherwise too close to tell if one is within that margin. Signs are counted likewise. A percentage is null where the mean size is within the margin. Agreement between methods doesn't show that they're right.", "quantities": [{"quantity": "the mean solution energy of an extra atom that was put into a void, against its element, in eV", "methods_and_checks": ["Plane-wave PAW DFT, on paths that a learned potential proposed, in cells of 100 to 120 atoms that learned potentials quenched. The other methods are single points on them, and PBEsol's and RPBE's are scaled to their own volumes. This missed its check. In 16 scored cases in glasses of metals alone, the main method's mean barrier was on average 48% from the measured activation energy of diffusion (Hahn et al., 1987; Dörner and Mehrer, 1991; Sharma et al., 1994; Faupel et al., 2003; Rigoni et al., 2024), and too low in all, where our mark was 20%. So these single hops' barriers and rates shouldn't be taken for those of long-range diffusion. Changes between guests in one glass were off by a mean of 0.18 eV, or 65% of their measured size, and 8 of the 8 over 0.3 eV had the right sign. Ag's mean barrier in CuZr was 32% over a doubtful measurement that we had set aside beforehand. No solution energy was checked. Sites differ, so in nitrides and carbides a case's mean solution energy has a standard error of about 0.24 eV (34% of its typical size), and its mean barrier one of 0.23 eV (18%). In other hosts those are 0.16 eV (26%) and 0.18 eV (16%)."], "members": [{"member": "Al", "note": "In 2 of 6 places it took a host atom's site. Its record has doubts on 1 of 6 places.", "r²SCAN": -0.55, "PBEsol": -0.52, "RPBE": -0.51}, {"member": "Cu", "note": "Its record has doubts on 1 of 6 places.", "r²SCAN": 0.16, "PBEsol": 0.12, "RPBE": 0.14}, {"member": "Sb", "note": "In 2 of 6 places it took a host atom's site.", "r²SCAN": -1.2, "PBEsol": -1.17, "RPBE": -0.99}, {"member": "Au", "note": "In 2 of 6 places it took a host atom's site.", "r²SCAN": -0.8, "PBEsol": -0.85, "RPBE": -0.76}], "agreement": {"margin": 0.05, "all methods": {"on_each_member's_sign": {"agree": 4, "disagree": 0}, "on_each_pair's_order": {"agree": 6, "disagree": 0}}, "PBEsol against r²SCAN": {"on_each_member's_sign": {"agree": 4, "disagree": 0}, "on_each_pair's_order": {"agree": 6, "disagree": 0}, "mean_difference": -0.0075, "mean_absolute_difference_as_percent_of_the_mean_size": 5.5, "mean_absolute_difference_in_changes_between_members_as_percent_of_their_mean_size": 7.2}, "RPBE against r²SCAN": {"on_each_member's_sign": {"agree": 4, "disagree": 0}, "on_each_pair's_order": {"agree": 6, "disagree": 0}, "mean_difference": 0.0675, "mean_absolute_difference_as_percent_of_the_mean_size": 11.4, "mean_absolute_difference_in_changes_between_members_as_percent_of_their_mean_size": 15.9}}}, {"quantity": "the mean barrier of the lowest single hop that was found from where it came to rest, in eV", "methods_and_checks": ["Plane-wave PAW DFT, on paths that a learned potential proposed, in cells of 100 to 120 atoms that learned potentials quenched. The other methods are single points on them, and PBEsol's and RPBE's are scaled to their own volumes. This missed its check. In 16 scored cases in glasses of metals alone, the main method's mean barrier was on average 48% from the measured activation energy of diffusion (Hahn et al., 1987; Dörner and Mehrer, 1991; Sharma et al., 1994; Faupel et al., 2003; Rigoni et al., 2024), and too low in all, where our mark was 20%. So these single hops' barriers and rates shouldn't be taken for those of long-range diffusion. Changes between guests in one glass were off by a mean of 0.18 eV, or 65% of their measured size, and 8 of the 8 over 0.3 eV had the right sign. Ag's mean barrier in CuZr was 32% over a doubtful measurement that we had set aside beforehand. No solution energy was checked. Sites differ, so in nitrides and carbides a case's mean solution energy has a standard error of about 0.24 eV (34% of its typical size), and its mean barrier one of 0.23 eV (18%). In other hosts those are 0.16 eV (26%) and 0.18 eV (16%)."], "members": [{"member": "Al", "note": "In 2 of 6 places it took a host atom's site. Its record has doubts on 1 of 6 places.", "r²SCAN": 0.88, "PBEsol": 0.87, "RPBE": 0.81}, {"member": "Cu", "note": "Its record has doubts on 1 of 6 places.", "r²SCAN": 0.54, "PBEsol": 0.57, "RPBE": 0.5}, {"member": "Sb", "note": "In 2 of 6 places it took a host atom's site.", "r²SCAN": 1.26, "PBEsol": 1.27, "RPBE": 1.15}, {"member": "Au", "note": "In 2 of 6 places it took a host atom's site.", "r²SCAN": 0.89, "PBEsol": 0.91, "RPBE": 0.86}], "agreement": {"margin": 0.05, "all methods": {"on_each_member's_sign": {"agree": 4, "disagree": 0}, "on_each_pair's_order": {"agree": 5, "disagree": 0, "too_close_to_tell": 1}}, "PBEsol against r²SCAN": {"on_each_member's_sign": {"agree": 4, "disagree": 0}, "on_each_pair's_order": {"agree": 5, "disagree": 0, "too_close_to_tell": 1}, "mean_difference": 0.0125, "mean_absolute_difference_as_percent_of_the_mean_size": 2.0, "mean_absolute_difference_in_changes_between_members_as_percent_of_their_mean_size": 6.0}, "RPBE against r²SCAN": {"on_each_member's_sign": {"agree": 4, "disagree": 0}, "on_each_pair's_order": {"agree": 5, "disagree": 0, "too_close_to_tell": 1}, "mean_difference": -0.0625, "mean_absolute_difference_as_percent_of_the_mean_size": 7.0, "mean_absolute_difference_in_changes_between_members_as_percent_of_their_mean_size": 12.4}}}, {"quantity": "the mean energy at that hop's top, against the guest's element, in eV", "methods_and_checks": ["Plane-wave PAW DFT, on paths that a learned potential proposed, in cells of 100 to 120 atoms that learned potentials quenched. The other methods are single points on them, and PBEsol's and RPBE's are scaled to their own volumes. This missed its check. In 16 scored cases in glasses of metals alone, the main method's mean barrier was on average 48% from the measured activation energy of diffusion (Hahn et al., 1987; Dörner and Mehrer, 1991; Sharma et al., 1994; Faupel et al., 2003; Rigoni et al., 2024), and too low in all, where our mark was 20%. So these single hops' barriers and rates shouldn't be taken for those of long-range diffusion. Changes between guests in one glass were off by a mean of 0.18 eV, or 65% of their measured size, and 8 of the 8 over 0.3 eV had the right sign. Ag's mean barrier in CuZr was 32% over a doubtful measurement that we had set aside beforehand. No solution energy was checked. Sites differ, so in nitrides and carbides a case's mean solution energy has a standard error of about 0.24 eV (34% of its typical size), and its mean barrier one of 0.23 eV (18%). In other hosts those are 0.16 eV (26%) and 0.18 eV (16%)."], "members": [{"member": "Al", "note": "In 2 of 6 places it took a host atom's site. Its record has doubts on 1 of 6 places.", "r²SCAN": 0.33, "PBEsol": 0.36, "RPBE": 0.3}, {"member": "Cu", "note": "Its record has doubts on 1 of 6 places.", "r²SCAN": 0.7, "PBEsol": 0.69, "RPBE": 0.64}, {"member": "Sb", "note": "In 2 of 6 places it took a host atom's site.", "r²SCAN": 0.06, "PBEsol": 0.1, "RPBE": 0.17}, {"member": "Au", "note": "In 2 of 6 places it took a host atom's site.", "r²SCAN": 0.09, "PBEsol": 0.06, "RPBE": 0.09}], "agreement": {"margin": 0.05, "all methods": {"on_each_member's_sign": {"agree": 4, "disagree": 0}, "on_each_pair's_order": {"agree": 5, "disagree": 0, "too_close_to_tell": 1}}, "PBEsol against r²SCAN": {"on_each_member's_sign": {"agree": 4, "disagree": 0}, "on_each_pair's_order": {"agree": 5, "disagree": 0, "too_close_to_tell": 1}, "mean_difference": 0.0075, "mean_absolute_difference_as_percent_of_the_mean_size": 9.3, "mean_absolute_difference_in_changes_between_members_as_percent_of_their_mean_size": 11.6}, "RPBE against r²SCAN": {"on_each_member's_sign": {"agree": 4, "disagree": 0}, "on_each_pair's_order": {"agree": 5, "disagree": 0, "too_close_to_tell": 1}, "mean_difference": 0.005, "mean_absolute_difference_as_percent_of_the_mean_size": 16.9, "mean_absolute_difference_in_changes_between_members_as_percent_of_their_mean_size": 25.0}}}]}